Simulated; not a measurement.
{"formula": "YZn10Al2", "space_group": "Fmmm", "property": "relaxed structure and formation energy", "method": {"name": "r²SCAN", "program": "dft", "known_error": "On alloys and other crystals with few anions or none in our tests, it missed measured formation enthalpies by 0.05 eV per atom and volumes by 1.5% on average. Its competing phases and elements may have used any of our builds. Put on one zero, their energies agreed within 0.13 meV per atom in nine of ten, but about one magnetic run in fifty ended in another state."}, "notes": ["A learned potential took the relaxation's first steps, and DFT finished it. No distortion of lower symmetry was looked for, except any that an order of spins or orbitals brings, so the crystal may be unstable against one.", "The hull is built from a list of measured and predicted phases of these elements, in the same method. Most of those were relaxed by a learned potential and then loosely by DFT, which in a few left the potential's cell as it was.", "In our tests the cohesive energies of 22 transition metals missed by 0.4 eV per atom on average, and a compound carries its elements' errors in proportion.", "The states at the Fermi level are averaged over about 0.1 eV.", "A label such as Zn1 counts that element's sites, in the structure's order.", "The formation energy is relative to hcp Y (ferromagnetic in r²SCAN, unlike the real metal; the moments lower that metal by about 40 meV per Y atom), hcp Zn and fcc Al.", "Our list of phases has no other structure of this formula, so none was compared."], "values": {"formation_energy_eV_per_atom": -0.188, "energy_above_hull_meV_per_atom": 24, "cohesive_energy_eV_per_atom": 2.19, "band_gap_eV": 0.0, "states_at_fermi_level_per_eV_per_atom": 0.22, "unenhanced_sommerfeld_coefficient_mJ_per_K2_per_mol_of_atoms": 0.52, "density_g_per_cm3": 6.57, "volume_Å3_per_atom": 15.49, "magnetic_order": "none", "dimensions_of_bonding": 3, "is_polar": false, "nearest_neighbours_Å": {"Zn–Zn": 2.53, "Zn–Al": 2.59, "Y–Zn": 3.09}, "neighbours": {"Y": "16 Zn (4 at 3.09, 8 at 3.27 and 4 at 3.36 Å) and 4 Al at 3.35 Å", "Zn1": "10 Zn (4 at 2.54, 2 at 2.65 and 4 at 2.70 Å) and 2 Y at 3.36 Å [icosahedron]", "Zn2": "8 Zn at 2.54 to 2.90 Å, 2 Al at 2.59 Å and 2 Y at 3.27 Å [distorted icosahedron]", "Zn3": "11 Zn at 2.53 to 3.21 Å, 2 Al at 2.72 Å and 1 Y at 3.09 Å", "Al": "8 Zn (4 at 2.59 and 4 at 2.72 Å), 2 Al at 2.65 Å and 2 Y at 3.35 Å [icosahedron]"}, "lowest_mixture_of_other_formulas": [{"formula": "YZn11", "space_group": "I4_1/amd", "share_of_atoms": 0.615, "formation_energy_eV_per_atom": -0.232, "structure_is_by_analogy": true}, {"formula": "Y2Zn16Al", "space_group": "R3m", "share_of_atoms": 0.244, "formation_energy_eV_per_atom": -0.285, "structure_is_from": "Alexandria"}, {"formula": "Al", "share_of_atoms": 0.141}], "energy_above_that_mixture_meV_per_atom": 24}, "structure": {"cell": {"a": 5.297, "b": 12.32, "c": 12.338}, "sites": [["Y", "4a", 0, 0, 0], ["Zn", "8d", 0.25, 0, 0.25], ["Zn", "16m", 0, 0.1082, 0.389], ["Zn", "16m", 0, 0.1767, 0.178], ["Al", "8e", 0.25, 0.25, 0]], "relaxed_in": "r²SCAN", "before_relaxation": {"source": "a calculated one from the Alexandria database", "space_group": "C2/m", "cell": {"a": 5.402, "b": 12.471, "c": 6.775, "beta": 112.92}, "sites": [["Y", "2a", 0, 0, 0], ["Zn", "2c", 0, 0, 0.5], ["Zn", "2d", 0, 0.5, 0.5], ["Zn", "8j", 0.1102, 0.3933, 0.2177], ["Zn", "8j", 0.1765, 0.1767, 0.3549], ["Al", "4e", 0.25, 0.25, 0]]}}, "notes_on_the_results": {"notes": ["The crystal's relaxation began in space group C2/m with 13 atoms in the primitive cell, and ended within 0.03 Å of the higher symmetry of space group Fmmm.", "The relaxed crystal is itself among the listed phases, one from Alexandria.", "No lower state came from starting with parallel spins."]}, "run_times": {"relaxation_and_ground_state": ["The learned potential PET-MAD, first guess at the structure, which DFT may not use (13 atoms): 13 s on 4 vCPUs (AMD EPYC).", "r²SCAN single point, 2 runs (13 atoms): 17 s (48 k-points, spin-polarised) and 17 s (192 k-points, light settings) on 4 vCPUs (AMD EPYC).", "r²SCAN single point, 2 runs (13 atoms, 192 k-points, spin-polarised, light settings): 9 to 10 s each on 16 vCPUs (AMD EPYC).", "r²SCAN relaxation, 2 runs (13 atoms): 20 s (450 k-points, 4 steps) and 25 s (240 k-points, 7 steps) on 16 vCPUs (AMD EPYC).", "r²SCAN single point with band energies (13 atoms, 240 k-points, bands at 338 k-points): 16 s on 16 vCPUs (AMD EPYC).", "Together these used 24 vCPU-minutes."]}}